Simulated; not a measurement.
{"film": "amorphous In–Ga–Zn oxide (In:Ga:Zn = 2:1:2)", "defect": "an oxygen vacancy", "method": "Plane-wave PAW DFT in VASP 6.6.1, with the potentials In_d, Ga_d_GW, Zn, O and H, at 450 eV, in a periodic amorphous cell of about 72 metal atoms, made self-consistent at the one k-point (¼, ¼, ¼). Each run begins with a rough one in PBEsol, which in a charged cell gives a BRMIX warning, as it starts from neutral atoms. Every run is a single point at a structure that r²SCAN relaxed in our DFT code, in a cell that a learned potential had quenched. A defect's structure is a minimum from a search about one site. It needn't be the lowest there, nor its charge the stable one. The cell has one defect for about 100 O, and a uniform background cancels any charge. Its O are matched to the perfect film's by the least movement, which also names any vacant site, and a distance from the defect is from the nearest of that site and its H. The O K edge is the absorption of X-rays by one O's 1s electron, in the dipole approximation, as the mean of three polarisations. The cell is made self-consistent, without spin, with a whole 1s electron or half of one taken from that O and from the cell, in the meta-GGA r²SCAN or LAK. With that density held, the empty levels are found at four special k-points. A line's energy is its level, plus the cost in total energy of the whole hole in the same functional, plus one constant for each method, which puts crystalline ZnO's highest peak at 537.6 eV, the median of seven published spectra, which span 1.1 eV. Lines are Gaussians, 1 eV wide at half height, and there are no vibrations or excitations of a second electron. Everything is for 528 to 548 eV. The edge is where the cross-section first reaches 0.25 Mb, the mean energy is weighted by it, and a peak is a maximum that stands out by 3% of the highest. An initial-state shift is the depth of r²SCAN's 1s level with no hole, less the mean in the perfect cell. For that, the levels of the half of the atoms that lie furthest from the defect are aligned with the perfect cell's. The O is the hydroxyl's, or at a vacancy the one within 4 Å whose level the vacancy changes most, up or down. It's compared with the O at the same site of the perfect film. A film's spectrum would be the mean over all its O. In, Ga and Zn count as bonded to O within 2.65, 2.35 and 2.5 Å, and to H within 2.45, 2.2 and 2.25, and H to O within 1.3.", "film's_making": "The film is modelled by 7 cubic, periodic and stoichiometric cells of 161 atoms, with no surface and no hydrogen of their own. A learned potential cooled each from a melt, at 10 K/ps from 1,900 to 700 K, at no pressure. 1 more of this film's cells was dropped for beginning to crystallise. r²SCAN relaxed the cells to zero pressure, though a cube keeps a shear stress of about 1 GPa, and aged them: it put a vacancy (neutral, and +2) or a proton at each O, or a hydride beside each metal atom, relaxed, undid that and relaxed again, and kept any form that was over 0.04 eV lower with no O–O or metal–metal bond. A wider search can still find lower ones. A sputtered or ALD film isn't made so, and its structure may differ.", "known_errors": "At three sites in r²SCAN with a whole hole, a 3×3×3 mesh in place of the four k-points changed the cross-section by 1% on average, and moved the edge and peaks by at most 0.1 eV, though a faint peak can come or go. No larger cell was tried, and no second code has repeated a spectrum.", "lab_check": "Six measured peaks of crystalline β-Ga₂O₃, In₂O₃ and Mg(OH)₂ were compared with our nearest ones. On the scale that we had fixed beforehand, from the highest peaks of ZnO and MgO, r²SCAN's with a whole hole were 1.0 eV off on average, or 30% of the peaks' spacing, which misses our bar of 15%. That matched different peaks of MgO, so after seeing the spectra we set the scale here on ZnO alone. On it the miss is 0.5 eV (15%) with a whole hole in either functional, which is no fresh test. Half a hole does as well on the oxides, but gives no separate first peak in the hydroxide. The heights weren't checked, and we found no measured spectrum of a film like these or of a defect.", "series": "O K edges: oxygen vacancies in amorphous In–Ga–Zn oxide (In:Ga:Zn = 2:1:2)", "cell": {"name": "cell 4, site 146", "atoms_with_no_defect": "In28 Ga14 Zn28 O91", "side_Å": 12.72, "film's_density_g/cm³": 6.03}, "charge": "0", "metals_about_the_vacant_site_in_the_perfect_film": "InGaZn", "atoms_within_4_Å_of_the_defect_or_described_below,_by_their_numbers_in_this_cell,_xyz_in_Å": "the vacant site: 0.00 0.00 0.00; Ga 40: -0.06 1.42 -0.57; Zn 62: 1.07 -0.07 1.16; In 2: -2.05 -0.84 -0.22; O 157: -1.98 1.18 -0.95; O 118: 0.69 1.69 -2.25; O 139: 1.32 -1.94 1.71; O 99: -1.17 -2.73 -0.06; O 95: -0.12 2.97 0.46; O 84: 0.87 0.94 2.90; O 135: -2.20 1.36 2.11; Zn 65: 0.19 -3.07 -1.31; Zn 66: -0.57 -2.73 1.88; O 80: 3.13 0.66 1.15; O 122: -2.30 -1.21 -2.23; O 121: 2.28 -2.41 -1.14; In 27: -0.49 2.54 2.47; Zn 51: -3.02 2.05 0.54; Zn 45: 1.89 0.39 -3.15; Ga 34: 2.26 -3.09 0.57; O 88: -1.61 -1.78 3.13", "about_this_form": ["The perfect film here is a lower form of the cell, to which the search for this defect led."], "O": "atom 157", "is": "the most changed O within 4 Å", "neighbours_(and_how_many_O_each_metal_has)": "Ga at 1.97 Å (3 O), Zn at 2.01 Å (4 O), In at 2.15 Å (4 O), In at 2.32 Å (6 O)", "from_the_defect_Å": 2.5, "in_the_perfect_film": "Ga at 1.90 Å (4 O), Zn at 1.99 Å (4 O), In at 2.23 Å (6 O), In at 2.27 Å (5 O)", "moved_from_there_Å": 0.23, "initial-state_shift_in_r²SCAN_eV": 0.36, "of_which_the_change_from_the_perfect_film_eV": 0.27, "absorption_in_the_perfect_film": {"cross-section_in_Mb_at_every_0.5_eV_from_528_eV": {"r²SCAN, whole hole": "0.00 0.00 0.00 0.00 0.00 0.00 0.02 0.06 0.16 0.32 0.50 0.68 0.85 0.99 0.98 0.90 0.87 0.86 0.98 1.11 1.11 0.92 0.73 0.68 0.60 0.51 0.46 0.45 0.43 0.37 0.27 0.23 0.24 0.23 0.22 0.25 0.27 0.29 0.30 0.30 0.30", "r²SCAN, half a hole": "0.00 0.00 0.00 0.00 0.01 0.02 0.05 0.11 0.21 0.34 0.49 0.63 0.74 0.83 0.89 0.91 0.87 0.91 1.10 1.36 1.37 1.15 1.05 0.98 0.83 0.72 0.68 0.67 0.59 0.43 0.34 0.32 0.29 0.27 0.29 0.30 0.32 0.33 0.33 0.33 0.33", "LAK, whole hole": "0.00 0.00 0.00 0.00 0.00 0.01 0.02 0.07 0.16 0.31 0.48 0.66 0.83 0.95 0.95 0.89 0.86 0.86 0.96 1.06 1.06 0.88 0.70 0.64 0.58 0.49 0.44 0.44 0.42 0.37 0.28 0.23 0.23 0.22 0.22 0.24 0.26 0.28 0.30 0.30 0.30"}, "peaks_in_eV_(and_Mb)": {"r²SCAN, whole hole": "534.7 (1.01), 537.8 (1.13)", "r²SCAN, half a hole": "535.4 (0.91), 537.7 (1.42)", "LAK, whole hole": "534.7 (0.97), 537.8 (1.08)"}, "edge_eV": {"r²SCAN, whole hole": 532.31, "r²SCAN, half a hole": 532.18, "LAK, whole hole": 532.3}, "mean_energy_eV": {"r²SCAN, whole hole": 538.34, "r²SCAN, half a hole": 538.68, "LAK, whole hole": 538.35}}, "absorption_with_the_defect": {"cross-section_in_Mb_at_every_0.5_eV_from_528_eV": {"r²SCAN, whole hole": "0.00 0.00 0.00 0.00 0.01 0.05 0.23 0.38 0.33 0.31 0.40 0.60 0.79 0.95 1.03 0.95 0.84 0.76 0.82 0.90 0.92 0.79 0.66 0.60 0.53 0.47 0.44 0.44 0.42 0.38 0.33 0.31 0.31 0.28 0.26 0.28 0.30 0.29 0.29 0.29 0.31", "r²SCAN, half a hole": "0.00 0.00 0.00 0.00 0.03 0.15 0.38 0.46 0.37 0.35 0.46 0.62 0.76 0.89 1.01 1.01 0.89 0.88 0.99 1.14 1.14 0.99 0.89 0.80 0.70 0.63 0.60 0.58 0.53 0.45 0.41 0.40 0.36 0.33 0.34 0.34 0.33 0.32 0.32 0.34 0.34", "LAK, whole hole": "0.00 0.00 0.00 0.00 0.01 0.07 0.26 0.36 0.30 0.29 0.40 0.60 0.78 0.95 1.00 0.91 0.80 0.75 0.81 0.89 0.89 0.75 0.63 0.57 0.50 0.44 0.42 0.42 0.41 0.38 0.33 0.31 0.30 0.28 0.26 0.27 0.28 0.28 0.28 0.29 0.31"}, "peaks_in_eV_(and_Mb)": {"r²SCAN, whole hole": "531.6 (0.38), 534.9 (1.03), 537.8 (0.93)", "r²SCAN, half a hole": "531.4 (0.46), 535.2 (1.03), 537.7 (1.17)", "LAK, whole hole": "531.4 (0.36), 534.9 (1.01), 537.7 (0.90)"}, "edge_eV": {"r²SCAN, whole hole": 531.05, "r²SCAN, half a hole": 530.72, "LAK, whole hole": 530.98}, "mean_energy_eV": {"r²SCAN, whole hole": 538.24, "r²SCAN, half a hole": 538.36, "LAK, whole hole": 538.22}}, "change_from_the_perfect_film_eV": {"edge": {"r²SCAN, whole hole": -1.26, "r²SCAN, half a hole": -1.46, "LAK, whole hole": -1.32}, "mean energy": {"r²SCAN, whole hole": -0.1, "r²SCAN, half a hole": -0.32, "LAK, whole hole": -0.12}}, "run_times": ["r²SCAN ground state, with core levels and field gradients, in VASP, 2 runs (160 to 161 atoms): 402 to 701 s each on 16 vCPUs (AMD EPYC).", "r²SCAN single point with a core hole, and its absorption at that density, in VASP, 2 runs (160 to 161 atoms): 1,955 to 2,072 s each on 16 vCPUs (AMD EPYC, Intel Xeon).", "r²SCAN single point with half a core hole, and its absorption at that density, in VASP, 2 runs (160 to 161 atoms): 1,665 to 2,308 s each on 16 vCPUs (AMD EPYC).", "LAK single point with a core hole, and its absorption at that density, in VASP, 2 runs (160 to 161 atoms): 1,428 to 2,815 s each on 16 vCPUs (AMD EPYC, Intel Xeon).", "LAK ground state, with core levels and field gradients, in VASP, 2 runs (160 to 161 atoms): 691 to 728 s each on 16 vCPUs (Intel Xeon)."]}